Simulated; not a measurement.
{"formula": "KF", "space_group": "Fm-3m", "property": "refractive index and optical absorption", "method": {"name": "r²SCAN by independent particles, moved to HSE06's gap, without excitons, local fields, phonons or spin–orbit coupling", "program": "our DFT code", "known_error": "In our tests on 54 crystals with direct gaps over 1.2 eV, it missed the refractive index measured below the gap by 3% on average, while Abbe numbers were about a quarter too high, and absorption near the edge was often only half the measured."}, "notes": ["The onsets rest on HSE06's gap, which is too narrow in such halides, and leave out excitons, which lower a real edge and so take back part of that error. In our tests on five, that gap lay from 1.5 eV under the measured edge of absorption to 0.3 above it.", "The remaining notes are on the crystal's structure and ground state.", "The gap of a halide in r²SCAN is typically 25 to 35% too narrow, by our tests."], "caution": "The crystal's structure or ground state is in some doubt; see the notes after the results.", "values": {"refractive_index_at_long_wavelengths": 1.39, "electronic_permittivity": 1.94, "refractive_index_at_589_nm": 1.4, "abbe_number": 100, "onset_of_direct_absorption_at_1_per_μm_eV": 8.27, "onset_above_band_gap_eV": 0.01, "onset_of_direct_absorption_at_10_per_μm_eV": 8.98, "direct_absorption_at_589_nm_per_μm": 0, "efficiency_of_an_ideal_solar_cell_0.5_μm_thick_by_direct_absorption_percent": 0.0}, "measured": ["The measured optical gap is 9.8 eV, at an unstated temperature, from the lowest absorption peak, taken here to be of the form with space group Fm-3m (quoted by Onishi and Fu, arXiv:2406.06783, 2024).", "The measured electronic permittivity is 1.85 (quoted by Onishi and Fu, arXiv:2406.06783, 2024).", "The measured refractive index is 1.362 (quoted by Fleischer et al., U.S. Geological Survey Bulletin 1627, 1984).", "A measured optical gap includes the effect of vibrations, which usually narrow it, by as much as 1 eV in the widest gaps. The exciton's binding lowers it too, and only some calculations include that. It can lie above a calculated one where the gap is indirect or forbidden, or where it is read from a Tauc plot, which depends on the kind of transition that is assumed.", "An index that is measured with visible or near-infrared light lies above its long-wavelength limit, and the more so the nearer the light is to the gap.", "Measured: electronic permittivity 1.85.", "Measured: electronic permittivity 1.85 (square of refractive index).", "Measured: electronic permittivity 1.84 (rocksalt, long-wavelength electronic).", "Measured: refractive index 1.363 (cubic, at 589 nm, 298 K).", "Measured: refractive index 1.361 (at 589 nm)."], "structure": {"cell": {"a": 5.318}, "sites": [["K", "4a", 0, 0, 0], ["F", "4b", 0.5, 0.5, 0.5]], "relaxed_in": "r²SCAN", "starting_structure": "a measured one from the Crystallography Open Database"}, "ground_state": {"method": "r²SCAN", "program": "our DFT code", "energy_above_hull_meV_per_atom": 0, "magnetic_order": "none"}, "notes_on_the_results": {"notes": ["Every transition is moved up by 1.35 eV, which makes the least direct gap 8.26 eV, as in HSE06. That is also its band gap.", "The transition across r²SCAN's least direct gap, at Γ, is allowed: its Kane energy 2|p|²/m is 4.74 eV, as a mean over polarisations. That is summed over the 3 transitions within about 0.03 eV of the lowest.", "Up to 15 eV, the mean ε₂, smoothed, has peaks of 1.7 at 12.4 eV and 1.7 at 14.1 eV.", "The remaining notes are on the crystal's structure and ground state.", "Only estimates put some other structures of this formula higher, so one may still be lower. They rest partly on a stored DFT result in ABINIT's r²SCAN, shifted by a fit to the scale of our DFT code's r²SCAN, and partly on a structure that a learned potential relaxed, and DFT didn't."]}, "run_times": {"this_property": ["Our DFT code, HSE06 single point with band energies (2 atoms, 5×5×5 k-mesh, bands at 4 k-points): 6 s on 16 vCPUs (AMD EPYC).", "Our DFT code, r²SCAN single point with independent-particle optics, 2 runs (2 atoms, 432 k-points): 2 s (1 k-point for the optics, 7 empty bands) and 3 s (10 empty bands) on 4 vCPUs (AMD EPYC).", "Together these used 1.9 vCPU-minutes."]}}